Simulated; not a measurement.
{"formula": "VCoNi2", "space_group": "Amm2", "property": "magnetocrystalline anisotropy and orbital moments", "method": {"name": "r²SCAN with spin–orbit coupling, in the projected form, by second variation, summed by tetrahedra, without the spins' canting", "program": "dft", "known_error": "On 20 ferromagnetic metals in our tests, given their measured structures and orders, it had the measured easy direction for 16 and the anisotropy constant within a factor of two for 10, but another order can reverse its sign. r²SCAN has no unique form for spins that can tilt. On 60 random magnets with small cells, in the DFT code but with smearing, older PAW data and coarser k-meshes, the spin–orbit part in its multicollinear form, which we trust less, differed from the projected form's by a median of 21%, and had the other sign for 6."}, "notes": ["The anisotropy is for 0 K, and includes the dipolar energy. We haven't tested the orbital moments against measurements.", "The remaining notes are on the crystal's structure and ground state.", "r²SCAN puts the magnetic metals Cr, Fe and Co too low in energy beside many of their compounds, so one that has been made can seem unstable, most of all where that element is among its competing phases.", "r²SCAN can give a metal moments that are too large, or that the real one lacks, and can choose the wrong order."], "caution": "Some of these results are doubtful; see the notes after them.", "values": {"anisotropy_constant_MJ_per_m3": 0.032, "anisotropy_energy_meV_per_magnetic_atom": 0.0057, "easy_axis": "b", "hard_axis": "c", "direction_is_clear_of_the_k_point_error": true, "orbital_moments_μB": {"spins along b": {"V1": -0.001, "V2": -0.007, "Co": 0.05, "Ni1": 0.008, "Ni2": 0.016, "Ni3": 0.014}, "spins along a": {"V1": 0.002, "V2": -0.007, "Co": 0.051, "Ni1": 0.006, "Ni2": 0.014, "Ni3": 0.012}}}, "structure": {"cell": {"a": 4.06, "b": 4.999, "c": 8.59}, "sites": [["V", "2a", 0, 0, 0], ["V", "2b", 0.5, 0, 0.3282], ["Co", "4d", 0, 0.2461, 0.7471], ["Ni", "2a", 0, 0, 0.4997], ["Ni", "2b", 0.5, 0, 0.8295], ["Ni", "4e", 0.5, 0.247, 0.581]], "relaxed_in": "r²SCAN", "starting_structure": "a guess, made by putting other elements into another crystal's structure, and relaxing or resizing it with learned potentials"}, "ground_state": {"method": "r²SCAN", "program": "dft", "energy_above_hull_meV_per_atom": 23, "magnetic_order": "antiferromagnetic"}, "notes_on_the_results": {"notes": ["In the calculated order, spins are parallel out to 2.46 Å, and opposed in all of the Co–V2 pairs at 2.49 Å and in none of the Co–Co pairs at 2.54 Å. An element's sites are numbered as they come in the structure. The real crystal's pattern can be another.", "Spin–orbit coupling is added to the collinear state by second variation. In r²SCAN the spin moments within atomic spheres are V1 ±0.11, V2 ±0.57, Co ±1.36, Ni1 ±0.21, Ni2 ±0.27, Ni3 ±0.28 μB. The magnetic atoms are taken to be those of V2 and Co.", "The easiest direction is b. Spins along a cost 0.0057 meV per magnetic atom more, and along c, the hardest, 0.0642. The barrier between the first two is K = 0.0316 MJ/m³, to within about 0.0152 from the k-points and how they are summed.", "In meV per magnetic atom, the energy along a less that along b is made of +0.0017 from spin–orbit coupling in second variation with smearing, −0.0034 from removing the smearing and +0.0074 from the dipolar fields between the atoms (without a sample's shape). Half the change in each element's spin–orbit energy is V −0.0133, Co +0.0028, Ni +0.0136. That splits what two elements cause together equally between them, and would add up to the first part if second order were exact. The shares leave out what removing the smearing adds, so they are at best a rough guide to which element causes the anisotropy.", "Orbital moments are means over a site's atoms, projected on orthogonalised (Löwdin) atomic orbitals, in second variation, and positive where parallel to the atom's spin.", "The elements' parts nearly cancel, so second variation may be far off a self-consistent result.", "The dipolar part is summed over the spin density of the run without spin–orbit coupling. It leaves out each atom's field on itself, taking an atom to be all the points that lie nearest to it.", "In its projected form, r²SCAN sees the spin density only along the direction that is being tested, so a tilt of the spins away from that direction has no exchange field. Symmetry lets the spins cant when they lie along some of these directions. The projected form leaves out the energy of that canting, which can exceed the whole anisotropy, and reverse its sign.", "The finest k-mesh has 2,048 points. The directions' energies are summed on it by tetrahedra, which have no smearing but converge more slowly with the k-mesh. The density, the spin and orbital moments and the elements' shares have a Gaussian smearing of 0.1 eV. The PAW data and the cutoff, of 561 eV, are the defaults of the DFT code."]}, "run_times": {"this_property": ["r²SCAN single point (16 atoms, 256 k-points, spin-polarised): 34 s on 8 vCPUs (Intel Xeon).", "NumPy and SciPy, dipolar sum over the spin density: 4 s on 8 vCPUs (Intel Xeon).", "r²SCAN single point with force-theorem magnetic anisotropy, continued from the converged state (16 atoms, 256 k-points, 2,048-point k-mesh for the non-self-consistent bands, spin-polarised): 10 min on 8 vCPUs (Intel Xeon).", "Together these used 86 vCPU-minutes."]}}